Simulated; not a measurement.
{"formula": "Ca3CuSn3", "space_group": "C2/m", "property": "orbital make-up of the electronic states", "method": {"name": "r²SCAN, with Löwdin's projections of the states", "program": "our DFT code", "known_error": "In our tests on 61 crystals, our DFT code and VASP agreed within 0.05 eV on a centre and 1 point on a share nine times in ten, but another choice of orbitals often changes a share by 10 to 60% of itself, and typically moves a centre by 0.1 eV, or by 0.3 for an early metal's d and 0.7 for a metal's p."}, "notes": ["Our DFT code projects the states on free atoms' orbitals, made orthogonal by Löwdin's method, and our own script averages over energy, so counts and shares are approximate.", "A shell's centre is the mean energy of the middle 80% of its filled states, over all its element's atoms, and its marks are the means around their 10% and 90% points. Its count includes its share of the bonds, so a formally empty shell has one too.", "Energies are from the Fermi level, and states are counted down to −12 eV, or −17 for Sn 5s and Sn 5p. A shell may have gaps between its marks, so its centre is a mean and needn't be a level. Weight in a distant band can pull a mark far out, and the centre too.", "Densities of states are of both spins, and are converged to about 5%, except beside narrow peaks and in dips. Those at the Fermi level are averaged over about 0.1 eV, so beside a steep edge they take in its tail.", "The rest of the states lies in shells that aren't named, such as most elements' outer s, or in no orbital, as between the atoms. Most metals' empty p shells aren't projected on, so their neighbours' counts and shares take in part of that weight.", "The empty d shell of Ca is projected on for the shares, and not for the counts.", "The d shell of Ca is wide enough to take in part of the neighbours' states, so its weight at the Fermi level can be too high.", "These states are calculated without spin–orbit coupling, which would split Sn 5p."], "values": {"filled_shells": {"Cu 3d": {"electrons_per_atom": 9.8, "centre_eV": -2.97, "lower_mark_eV": -3.4, "upper_mark_eV": -2.3}, "Sn 5s": {"electrons_per_atom": 1.6, "centre_eV": -7.36, "lower_mark_eV": -9.1, "upper_mark_eV": -3.7}, "Sn 5p": {"electrons_per_atom": 3.7, "centre_eV": -2.12, "lower_mark_eV": -4.8, "upper_mark_eV": -0.6}}, "states_at_the_fermi_level_per_eV_per_atom": 0.26, "mean_states_per_eV_per_atom_in_ranges_from_the_fermi_level": {"−1.5 to 0 eV": 0.52, "−0.3 to 0 eV": 0.31, "0 to 0.3 eV": 0.21, "0 to 1.5 eV": 0.43}, "shares_at_the_fermi_level_percent": {"Sn 5p": 52, "Ca 3d": 33, "Cu 3d": 6, "Sn 5s": 2, "the rest": 6}, "states_at_the_fermi_level_per_eV_per_atom_of_its_element": {"Ca 3d": 0.2, "Cu 3d": 0.1, "Sn 5s": 0.014, "Sn 5p": 0.31}}, "structure": {"cell": {"a": 11.226, "b": 4.65, "c": 15.263, "beta": 109.96}, "sites": [["Ca", "4i", 0.0387, 0, 0.3875], ["Ca", "4i", 0.0943, 0, 0.9176], ["Ca", "4i", 0.2439, 0, 0.2341], ["Cu", "4i", 0.2552, 0, 0.6034], ["Sn", "4i", 0.3594, 0, 0.4568], ["Sn", "4i", 0.3816, 0, 0.9227], ["Sn", "4i", 0.4609, 0, 0.7588]], "relaxed_in": "r²SCAN", "starting_structure": "a calculated one from the Alexandria database"}, "ground_state": {"method": "r²SCAN", "program": "our DFT code", "energy_above_hull_meV_per_atom": 0, "magnetic_order": "none"}, "notes_on_the_results": {"notes": ["Within 1.5 eV of the Fermi level the density of states, per eV and atom and averaged over about 0.1 eV, is highest (0.75) at −1.35 eV. Within 1.5 eV of the Fermi level it is lowest (0.18) at +0.30 eV."]}, "run_times": {"this_property": ["Our DFT code, r²SCAN single point with density of states, 2 runs (14 atoms, 9×9×9 k-mesh, 16×16×16 k-mesh for the density of states): 4.6 to 4.7 min each on 16 vCPUs (AMD EPYC).", "Of these, the runs added for the analysis of the shells (methods run: r²SCAN) used 74 vCPU-minutes.", "Of these, the runs added for the analysis of the Fermi level (methods run: r²SCAN) used 76 vCPU-minutes.", "A calculation may also rest on runs that weren't added for it."]}}